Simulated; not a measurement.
{"formula": "Ba2Y2Ge4O13", "space_group": "C2/c", "property": "relaxed structure and formation energy", "method": {"name": "r²SCAN", "program": "dft", "known_error": "On oxides and halides in our tests, it missed measured formation enthalpies by 0.07 eV per atom and volumes by 1% on average. Its competing phases and elements may have used any of our builds. Put on one zero, their energies agreed within 0.13 meV per atom in nine of ten, but about one magnetic run in fifty ended in another state."}, "notes": ["A learned potential took the relaxation's first steps, and DFT finished it. No distortion of lower symmetry was looked for, except any that an order of spins or orbitals brings, so the crystal may be unstable against one.", "The hull is built from a list of measured and predicted phases of these elements, in the same method. Most of those were relaxed by a learned potential and then loosely by DFT, which in a few left the potential's cell as it was.", "In our tests the cohesive energies of 22 transition metals missed by 0.4 eV per atom on average, and a compound carries its elements' errors in proportion.", "A label such as Ge1 counts that element's sites, in the structure's order.", "The formation energy is relative to bcc Ba, hcp Y (ferromagnetic in r²SCAN, unlike the real metal; the moments lower that metal by about 40 meV per Y atom), diamond Ge and O₂ molecules.", "Our list of phases has no other structure of this formula, so none was compared.", "The gap in r²SCAN is typically 20 to 30% too narrow, by our tests."], "structure": {"cell": {"a": 12.972, "b": 5.357, "c": 17.991, "beta": 105.04}, "sites": [["Ba", "8f", 0.1566, 0.0043, 0.3327], ["Y", "8f", 0.1127, 0.0099, 0.0858], ["Ge", "8f", 0.0656, 0.4572, 0.6822], ["Ge", "8f", 0.1226, 0.4688, 0.4638], ["O", "4e", 0, 0.6643, 0.25], ["O", "8f", 0.0203, 0.3313, 0.9045], ["O", "8f", 0.0673, 0.1696, 0.4677], ["O", "8f", 0.0749, 0.2236, 0.1876], ["O", "8f", 0.1623, 0.3902, 0.0531], ["O", "8f", 0.1738, 0.2607, 0.6932], ["O", "8f", 0.213, 0.4435, 0.4075]], "relaxed_in": "r²SCAN", "before_relaxation": {"source": "a guess, made by putting other elements into another crystal's structure, and relaxing or resizing it with learned potentials", "space_group": "C2/c", "cell": {"a": 13.03, "b": 5.375, "c": 17.971, "beta": 104.91}, "sites": [["Ba", "8f", 0.1571, 0.0021, 0.3322], ["Y", "8f", 0.1128, 0.0116, 0.0857], ["Ge", "8f", 0.0654, 0.4565, 0.682], ["Ge", "8f", 0.1236, 0.4695, 0.4633], ["O", "4e", 0, 0.6652, 0.25], ["O", "8f", 0.0206, 0.3312, 0.9047], ["O", "8f", 0.0679, 0.1715, 0.4678], ["O", "8f", 0.0762, 0.2251, 0.1877], ["O", "8f", 0.1641, 0.3876, 0.0523], ["O", "8f", 0.1727, 0.2601, 0.6928], ["O", "8f", 0.2128, 0.4432, 0.4061]]}}, "values": {"formation_energy_eV_per_atom": -2.696, "energy_above_hull_meV_per_atom": 0, "cohesive_energy_eV_per_atom": 5.78, "band_gap_eV": 4.39, "gap_is_direct": true, "least_direct_gap_eV": 4.39, "density_g_per_cm3": 5.23, "volume_Å3_per_atom": 14.37, "magnetic_order": "none", "dimensions_of_bonding": 3, "is_polar": false, "nearest_neighbours_Å": {"Ge–O": 1.72, "Y–O": 2.26, "Ba–O": 2.68}, "neighbours": {"Ba": "10 O at 2.68 to 3.30 Å [1 more O at 3.90 Å]", "Y": "7 O at 2.26 to 2.55 Å", "Ge1 and Ge2": "4 O at 1.72 to 1.82 Å [GeO₄ tetrahedron, angles 99 to 124°]", "O1": "2 Ge at 1.78 Å (137° apart) and 2 Ba at 2.84 Å", "O2": "2 Ge at 1.80 and 1.82 Å (119° apart), 1 Y at 2.55 Å and 1 Ba at 3.04 Å", "O3": "1 Ge at 1.77 Å, 2 Y at 2.27 and 2.44 Å and 1 Ba at 3.08 Å", "O4 and O7": "1 Ge at 1.72 to 1.74 Å, 1 Y at 2.26 to 2.32 Å and 2 Ba (1 at 2.72 to 2.81 and 1 at 3.16 to 3.30 Å)", "O5": "1 Ge at 1.73 Å, 1 Y at 2.26 Å and 1 Ba at 2.76 Å", "O6": "1 Ge at 1.72 Å, 1 Y at 2.38 Å and 2 Ba at 2.68 and 2.94 Å"}, "shortest_distances_of_other_pairs_Å": {"Ge–Ge": 3.11, "Y–Ge": 3.19, "Ba–Ge": 3.54, "Y–Y": 3.66, "Ba–Y": 3.98}, "lowest_mixture_of_other_formulas": [{"formula": "BaY2Ge3O10", "space_group": "P2_1/m", "share_of_atoms": 0.762, "formation_energy_eV_per_atom": -2.748, "structure_is_by_analogy": true}, {"formula": "BaGeO3", "space_group": "C2/c", "share_of_atoms": 0.238, "formation_energy_eV_per_atom": -2.502, "structure_is_from": "OQMD"}], "energy_above_that_mixture_meV_per_atom": -6}, "notes_on_the_results": {"notes": ["Through its 10 O, Ba shares faces with 1 Ba and 1 Y, edges with 3 Y and 4 Ge, and corners with 4 Ba, 1 Y and 4 Ge. Through its 7 O, Y shares a face with 1 Ba, edges with 3 Ba, 1 Y and 1 Ge, and corners with 1 Ba and 6 Ge. Through its 4 O, Ge1 shares edges with 2 Ba and 1 Y, and corners with 3 Ba, 1 Y and 2 Ge (Ge–O–Ge 119 to 137°). Through its 4 O, Ge2 shares edges with 2 Ba, and corners with 1 Ba, 5 Y and 1 Ge (Ge–O–Ge 119°).", "The relaxed crystal is itself among the listed phases, one built by analogy with a form of Ba₂Pr₂Ge₄O₁₃.", "No moments survive from a start with parallel spins.", "The band gap is direct, at Γ."]}, "run_times": {"relaxation_and_ground_state": ["The learned potential PET-MAD, first guess at the structure, which DFT may not use (42 atoms): 22 s on 4 vCPUs (AMD EPYC).", "r²SCAN single point, 2 runs (42 atoms): 17 s (15 k-points, spin-polarised) and 21 s (80 k-points) on 16 vCPUs (AMD EPYC).", "r²SCAN relaxation (42 atoms, 15 k-points, 6 steps): 18 s on 16 vCPUs (AMD EPYC).", "r²SCAN single point with band energies, 2 runs (42 atoms, 15 k-points): 10 s (bands at 5 k-points) and 25 s (bands at 47 k-points) on 16 vCPUs (AMD EPYC).", "Together these used 26 vCPU-minutes."]}}